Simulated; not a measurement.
{"formula": "InHfF5", "space_group": "Immm", "property": "refractive index and optical absorption", "method": {"name": "r²SCAN+rVV10 by independent particles, moved to HSE06's gap, without excitons, local fields, phonons or spin–orbit coupling", "program": "dft", "known_error": "In our tests on 54 crystals with direct gaps over 1.2 eV, it missed the refractive index measured below the gap by 3% on average, while Abbe numbers were about a quarter too high, and absorption near the edge was often only half the measured."}, "notes": ["Local fields would lower the index and the absorption most for light polarised perpendicular to its layers. In our tests on four layered semiconductors, that index less the one within the layers was 0.2 to 0.6 too high, so a large birefringence may be half the real one, and a small one many times too small or of the wrong sign.", "The onsets rest on HSE06's gap, which is too narrow in such halides, and leave out excitons, which lower a real edge and so take back part of that error. In our tests on five, that gap lay from 1.5 eV under the measured edge of absorption to 0.3 above it.", "Coordinates of k are in the reciprocal axes of the conventional cell.", "The remaining notes are on the crystal's structure and ground state.", "The gap of a halide in r²SCAN+rVV10 is typically 25 to 35% too narrow, by our tests."], "structure": {"cell": {"a": 4.187, "b": 6.394, "c": 8.571}, "sites": [["In", "2a", 0, 0, 0], ["Hf", "2c", 0.5, 0.5, 0], ["F", "2d", 0.5, 0, 0.5], ["F", "8l", 0, 0.2268, 0.345]], "relaxed_in": "r²SCAN+rVV10", "starting_structure": "a calculated one from the Alexandria database"}, "values": {"refractive_index_at_long_wavelengths": 1.71, "electronic_permittivity": 2.91, "refractive_index_at_589_nm": 1.74, "refractive_index_at_589_nm_by_polarisation": {"along a": 1.72, "along b": 1.78, "along c": 1.72}, "birefringence_at_long_wavelengths": 0.063, "birefringence_at_589_nm": 0.064, "abbe_number": 29, "onset_of_direct_absorption_at_1_per_μm_eV": 5.41, "onset_above_band_gap_eV": 0.28, "onset_of_direct_absorption_at_10_per_μm_eV": 5.48, "direct_absorption_at_589_nm_per_μm": 0, "efficiency_of_an_ideal_solar_cell_0.5_μm_thick_by_direct_absorption_percent": 0.0}, "ground_state": {"method": "r²SCAN+rVV10", "program": "dft", "energy_above_hull_meV_per_atom": 176, "magnetic_order": "none"}, "notes_on_the_results": {"notes": ["Every transition is moved up by 0.76 eV, which makes the least direct gap 5.41 eV, as in HSE06. The band gap in HSE06 is 5.13 eV, and without phonons nothing is absorbed between the two.", "The transition across r²SCAN+rVV10's least direct gap, at the zone-boundary point k = (0, 0.5, 0.5), is allowed: its Kane energy 2|p|²/m is 3.21 eV, as a mean over polarisations (0.00 along a, 6.9 along b and 2.7 along c).", "The polarisations' onsets lie close together: their spread, from where one reaches 1 per μm to where all do, is 0.02 eV.", "Up to 12 eV, the mean ε₂, smoothed by 0.1 eV, has 5 peaks, of which the lowest in energy and the most prominent are 3.7 at 5.9 eV, 3.9 at 6.6 eV, 2.7 at 8.8 eV and 3.0 at 9.5 eV.", "The remaining notes are on the crystal's structure and ground state.", "Another structure of this formula, one built by analogy with a form of TlZrF₅, in space group P2_1/c, lies 161 meV per atom below the crystal."]}, "run_times": {"this_property": ["HSE06 single point with band energies (7 atoms, 45 k-points, bands at 6 k-points): 7 s on 16 vCPUs (AMD EPYC).", "r²SCAN+rVV10 single point with independent-particle optics (7 atoms, 160 k-points, 80-point k-mesh for the optics, 67 bands, k·p interpolation between the k-points): 37 s on 4 vCPUs (AMD EPYC).", "r²SCAN+rVV10 single point with independent-particle optics (7 atoms, 160 k-points, 1 k-point for the optics, 20 empty bands): 13 s on 4 vCPUs (AMD EPYC).", "Together these used 5.2 vCPU-minutes."]}}